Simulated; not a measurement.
{"material": "amorphous C₆₁B₂₅H₁₄ at 2.478 g/cm³", "nominal_atomic_percent": {"B": 25.0, "C": 61.0, "H": 14.0}, "how_its_cells_were_made": "Learned potentials (NEPs) cooled 6 melts of about 110 atoms (starting temperature 4000 K) at 35 to 140 K/ps, at the stated density. Of several coolings of each, the amorphous one of lowest energy was annealed by the learned potential PET-MAD. The amorphous ones were 5 from NEP89. VASP, in r²SCAN+rVV10 without spin, then relaxed each glass's atoms at 0 K. Springs hindered gas molecules from forming while it was hot. The density is an input. So fast a quench leaves far more dangling bonds than a real film has, and the composition may really crystallise or unmix.", "remarks": ["Some of these results are doubtful; see the notes after them."], "cells": 5, "density": {"method": "It's an input.", "g_per_cm3": 2.48}, "pressure": {"method": "The static pressure at that density, in r²SCAN+rVV10 by our DFT code.", "known_error": "It was within 1.5 GPa of VASP's in 19 films. It depends on the quench, and isn't a prediction of a deposited film's stress.", "gpa": 7.4}, "thermal_conductivity": {"method": "Calculated by the harmonic theory of Allen and Feldman, in r²SCAN+rVV10 without spin, by our plane-wave PAW DFT code. That relaxed each cell's atoms again at its volume, to 0.003 eV/Å, and found its force constants by perturbation theory, at 500 eV and the k-point (¼, ¼, ¼). They were interpolated to 4×4×4 wavevectors, with the long-ranged forces of the Born charges. Those forces are left out in cells 1, 3, 4 and 5, where the filled and empty levels at that k-point, which may be a defect's, lie within 0.5 eV, and the levels there are smeared by 0.05 eV. A mode's diffusivity sums its couplings to the others by the heat flux, and we gave that sum's delta function a Gaussian's standard deviation of 2.5 to 2.6 meV, which is four spacings of the lower half of the modes. The modes have Bose–Einstein statistics, and the structure is frozen at every temperature. Anharmonicity, the long free paths of sound waves, any electrons' heat and a film's interfaces are left out.", "known_error": "It failed its check, and can read far too low. For 17 films of silicon nitride, silicon and carbon at room temperature, it gave a median 0.7 of the measured value, and 0.4 to 1.0 for eight in ten. It told them apart no better than one constant does. Hydrogenated silicon came out at a third of the measured value, and a bulk diamond-like carbon at under a tenth. Three carbon films read 0.8 to 1.5 at room temperature, and 0.4 to 0.9 at 100 K.", "numerical_tests": "In tests on ten networks' cells, more k-points moved the value at 300 K by 1% or less, and the Born charges' forces by up to 3%. Twice the atoms raised silicon's by 11%. VASP's force constants, with our own sum, agreed within about 1% in one cell.", "cautions": ["Some of these results are doubtful; see the notes after them."], "at_300_k_w_per_m_k": 1.68, "its_standard_error_over_the_cells": 0.03, "by_cell_at_300_k_w_per_m_k": {"1": 1.75, "2": 1.6, "3": 1.68, "4": 1.62, "5": 1.74}, "thermal_diffusivity_at_300_k_mm2_per_s": 0.762, "by_temperature_w_per_m_k": {"100 K": 0.421, "150 K": 0.775, "200 K": 1.12, "250 K": 1.42, "300 K": 1.68, "400 K": 2.05, "500 K": 2.29, "600 K": 2.45}, "notes_on_the_results": {"cautions": ["In every cell, halving or doubling the Gaussian changes the value at 100 K by 22 to 31%."]}}, "minimum_thermal_conductivity": {"method": "Cahill and Pohl's formula, for comparison, with the speeds of sound from Voigt's averages of VASP's r²SCAN+rVV10 elastic constants. For those a learned potential proposed how the ions follow a strain.", "known_error": "For 17 films, the value at 300 K was a median 0.75 of the measured one, and 0.55 to 1.5 for eight in ten. It told them apart no better than one constant does.", "longitudinal_and_transverse_speeds_km_per_s": [12.9, 7.54], "at_300_k_w_per_m_k": 1.9, "at_high_temperature_w_per_m_k": 4.3}, "thermodynamics": {"method": "Our harmonic sums over the same r²SCAN+rVV10 modes of our DFT code, at constant volume.", "known_error": "They weren't checked against measurements. They leave out anharmonicity, expansion, the glass transition and the configurational entropy.", "heat_capacity_j_per_g_k": {"100 K": 0.126, "150 K": 0.294, "200 K": 0.49, "250 K": 0.693, "300 K": 0.889, "400 K": 1.23, "500 K": 1.49, "600 K": 1.68}, "vibrational_entropy_at_300_k_j_per_k_and_mole_of_atoms": 5.24, "zero_point_energy_mev_per_atom": 172.0}, "vibrations": {"method": "Our sums over the same harmonic r²SCAN+rVV10 modes and Allen–Feldman diffusivities of our DFT code, with the cells pooled. A participation ratio is 1 where all atoms share a mode's energy equally.", "known_error": "They weren't checked against measurements. In four cells of various glasses, VASP's wavenumbers agreed within about 5 cm⁻¹ (root mean square). So small a cell describes the lowest band poorly, and overstates a localised mode's participation ratio.", "columns": ["per cent of the modes", "their mean diffusivity in mm²/s", "per cent of the conductivity at 300 K", "their mean participation ratio at Γ", "per cent of the infrared intensity at Γ, by the Born charges of cell 2"], "by_wavenumber_per_cm": {"0 to 200": [2.3, 2.114, 17.2, 0.3, 0.9], "200 to 400": [11.0, 0.934, 31.1, 0.42, 5.5], "400 to 600": [16.1, 0.756, 27.9, 0.45, 7.0], "600 to 800": [17.1, 0.604, 16.1, 0.46, 10.2], "800 to 1000": [15.1, 0.384, 5.5, 0.38, 14.1], "1000 to 1200": [16.0, 0.206, 1.8, 0.3, 19.0], "1200 to 1400": [13.2, 0.084, 0.3, 0.17, 25.8], "1400 to 1600": [4.1, 0.017, 0.0, 0.05, 12.6], "1600 to 1800": [0.4, 0.006, 0.0, 0.03, 2.4], "2200 to 2400": [0.3, 0.0, 0.0, 0.01, 0.0], "2400 to 2600": [0.2, 0.0, 0.0, 0.01, 0.0], "2600 to 2800": [0.1, 0.0, 0.0, 0.01, 0.0], "2800 to 3000": [0.9, 0.001, 0.0, 0.01, 0.7], "3000 to 3200": [2.7, 0.001, 0.0, 0.01, 1.4], "3200 to 3400": [0.5, 0.0, 0.0, 0.01, 0.4]}}, "notes_on_the_results": {"remarks": ["1 of the 6 melts ended with crystallites or stacked layers, and is left out."]}, "run_times": ["r²SCAN+rVV10 relaxation, perturbation theory and Allen–Feldman sums in our DFT code, 4 runs (108 to 112 atoms): 293 to 364 s each on 16 vCPUs (AMD EPYC, Intel Xeon).", "r²SCAN+rVV10 relaxation, perturbation theory with a field and Allen–Feldman sums in our DFT code (112 atoms): 438 s on 16 vCPUs (AMD EPYC)."]}